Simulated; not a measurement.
{"formula": "CaPtGe2Si", "space_group": "I4mm", "property": "electric field gradients and quadrupole couplings", "method": {"name": "r²SCAN", "program": "dft", "known_error": "These runs use's own PAW data, which differ from the ground state's."}, "notes": ["The gradients are for atoms at rest. Vzz is the tensor's principal value of largest size. A coupling is the size of eQVzz/h, for the isotope's tabulated quadrupole moment Q (Stone, IAEA, INDC(NDS)-0833, 2021).", "Spin–orbit coupling is left out, which can move the gradients at and beside Pt. In our tests it moved some heavy elements' by next to nothing, and Bi's in Bi₂Se₃ by over half.", "We haven't compared a gradient at Pt with measurement, so the known error doesn't cover it."], "caution": "Some of these results are doubtful; see the notes after them.", "values": {"sites": {"Ca": {"Vzz_1e21_V_per_m2": 1.33, "asymmetry": 0.0, "isotope": "43Ca", "quadrupole_coupling_size_MHz": 1.31, "highest_NQR_line_MHz": 0.282}, "Pt": {"Vzz_1e21_V_per_m2": -12.1, "asymmetry": 0.0, "Vzz_axis": "along c (towards a neighbouring Si)"}, "Ge": {"Vzz_1e21_V_per_m2": 9.8, "asymmetry": 0.54, "isotope": "73Ge", "quadrupole_coupling_size_MHz": 46.4, "highest_NQR_line_MHz": 7.55}, "Si": {"Vzz_1e21_V_per_m2": -4.39, "asymmetry": 0.0}}}, "structure": {"cell": {"a": 4.371, "c": 9.938}, "sites": [["Ca", "2a", 0, 0, 0], ["Pt", "2a", 0, 0, 0.366], ["Ge", "4b", 0, 0.5, 0.2421], ["Si", "2a", 0, 0, 0.5997]], "relaxed_in": "r²SCAN", "starting_structure": "a calculated one from the Open Quantum Materials Database"}, "ground_state": {"method": "r²SCAN", "program": "dft", "energy_above_hull_meV_per_atom": 77, "magnetic_order": "none"}, "notes_on_the_results": {"notes": ["By Löwdin's projections in the DFT code, Pt's d orbitals hold 8.96 electrons, and dxy + dx²−y² − (dxz + dyz)/2 − dz² is −0.02, with z along the axis of Vzz. These counts move charge from anions to cations, so they compare only between sites with like neighbours, and to about 0.03 electron. A positive imbalance makes Vzz more positive, but uneven p orbitals, which aren't counted, often outweigh it.", "The gradient at Pt is what is left of large parts that cancel.", "At Ca, Ge and Si, a coarser mesh of k-points may change the gradient by up to a quarter, or by 0.04 × 10²¹ V/m² where it is small."]}, "run_times": {"this_property": ["r²SCAN single point with electric field gradients (5 atoms, 4,500 k-points): 78 s on 4 vCPUs (Intel Xeon).", "r²SCAN single point with electric field gradients on a coarser k-mesh as a check (5 atoms, 2,025 k-points): 25 s on 4 vCPUs (Intel Xeon).", "r²SCAN single point (5 atoms, 972 k-points): 19 s on 4 vCPUs (AMD EPYC).", "Together these used 8.1 vCPU-minutes."]}}